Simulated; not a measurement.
{"material": "amorphous Er₀.₆La₀.₄O₁.₅ on 4H-SiC", "family": "amorphous insulators on GaN and silicon carbide", "design": {"channel": "4H-SiC", "host": "Er", "guest": "La", "share": 0.4, "nitrogen": 0}, "what": "one periodic stack of partly crystallised Er₀.₆La₀.₄O₁.₅ and 4H-SiC(0001), with two interfaces", "formula": "Er22La14C120H24O66Si120", "method": "Quenched from the melt with the learned potential PET-MAD, and partly relaxed in r²SCAN (our DFT code) with the channel's inner planes held. The barriers use this stack's line-up, HSE06 edges for the channel, and dielectric-dependent PBE0 edges for the vibrating glass. The channel is two mirrored halves, whose backs are capped with hydrogen and face each other across a gap.", "check_against_measurements": {"summary": "Barriers for holes were compared with 18 photoemission values from three groups, mostly of simple oxides on GaN. A change of insulator within one group's values was 0.63 eV off, against 1.03 eV for predicting no change, but among the metal oxides alone it was hardly better than predicting no change. Barriers for electrons failed the same check (1.6 eV off, no better than no change), and oxynitrides, the interface's own dipole and the other properties are unchecked.", "properties": {"barrier for holes": {"bar": "missed, with an error in a change of 0.63 eV, where 0.5 was allowed and predicting no change gives 1.03", "least_change_taken_as_resolved": "0.65 eV"}}, "failed": {"barrier for electrons": "an error in a change of 1.63 eV, against a bar of 0.50 and 1.60 for predicting no change"}}, "known_limit": "Against 12 measured cases on GaN and SiC, ten of this method's conduction edges were within about 0.8 eV, as often high as low. MgO's was about 3 eV too low, and that of an oxide of Al and Ti 1.5 eV too high. So a change in the barrier for electrons between insulators was no better than predicting none. Where our DFT code holds a lanthanide's 4f shell in the core, it uses pslibrary's PAW files with an added f projector. That projector was set by agreement with VASP, so a repeat in VASP isn't wholly independent.", "caveats": ["The learned potential treated Er as Y. DFT has Er with its 4f shell in the core, so the edges leave out any 4f levels.", "By our own rule, a cell is partly crystallised if its cations' strongest Bragg peak is over half a perfect crystal's. Glassy ones have 0.15 to 0.4 of it, and some lie between.", "The hybrid's gaps of these glasses can miss those of real films by about 2 eV either way. Silica's is 9.9 eV against a measured 8.9 (Afanas'ev and Stesmans, 2000), and MgO's barriers on GaN are 2.3 eV for holes and 0.1 for electrons, against a measured 1.2 and 2.8 (Supardan and colleagues, 2019)."], "quench_ps": 13.8, "partly_crystallised": true, "strongest_bragg_peak_of_the_cations": 0.647, "barriers_ev": {"electrons": -0.156, "holes": 2.471}, "r2scan_gap_at_one_k_point_ev": 0.68, "largest_force_left_ev_angstrom": 0.188, "structure_from_learned_potential": {"lattice_angstrom": [[9.228, 5.328, 0.0], [-9.228, 5.328, 0.0], [0.0, 0.0, 45.937]], "sites_fractional": [["Si", 0.9978, 0.4995, 0.5966], ["Si", 0.169, 0.8333, 0.5986], ["Si", 0.0024, 0.9997, 0.5986], ["Si", 0.166, 0.3362, 0.5972], ["Si", 0.3323, 0.6671, 0.5973], ["Si", 0.3363, 0.1668, 0.5979], ["Si", 0.4981, 0.5034, 0.5961], ["Si", 0.6672, 0.8338, 0.5963], ["Si", 0.5051, 0.0028, 0.5975], ["Si", 0.6677, 0.3351, 0.5965], ["Si", 0.8308, 0.6649, 0.5967], ["Si", 0.8346, 0.1653, 0.5968], ["C", 0.1662, 0.6672, 0.5836], ["C", 0.3352, 1.0, 0.584], ["C", 0.168, 0.1675, 0.5846], ["C", 0.3313, 0.5012, 0.5828], ["C", 0.5, 0.8338, 0.5834], ["C", 0.4998, 0.3348, 0.5835], ["C", 0.6665, 0.6676, 0.5826], ["C", 0.8362, 0.9995, 0.5834], ["C", 0.6692, 0.1684, 0.5831], ["C", 0.8328, 0.5006, 0.5826], ["C", 0.0015, 0.8333, 0.5845], ["C", 0.9993, 0.3332, 0.5831], ["Si", 0.1666, 0.6671, 0.5422], ["Si", 0.3335, 0.9998, 0.5424], ["Si", 0.1667, 0.1666, 0.5426], ["Si", 0.3327, 0.5002, 0.5418], ["Si", 0.4997, 0.8333, 0.5421], ["Si", 0.4997, 0.3333, 0.5421], ["Si", 0.6667, 0.6668, 0.5417], ["Si", 0.8342, 0.9999, 0.542], ["Si", 0.6671, 0.1669, 0.5419], ["Si", 0.8332, 0.5001, 0.5417], ["Si", 0.0005, 0.8335, 0.5425], ["Si", 0.9998, 0.3333, 0.5419], ["C", 0.1667, 0.5, 0.5282], ["C", 0.3333, 0.8333, 0.5282], ["C", 0.1667, 1.0, 0.5282], ["C", 0.3333, 0.3333, 0.5282], ["C", 0.5, 0.6667, 0.5282], ["C", 0.5, 0.1667, 0.5282], ["C", 0.6667, 0.5, 0.5282], ["C", 0.8333, 0.8333, 0.5282], ["C", 0.6667, 1.0, 0.5282], ["C", 0.8333, 0.3333, 0.5282], ["C", 0.0, 0.6667, 0.5282], ["C", 0.0, 0.1667, 0.5282], ["Si", 0.1667, 0.5, 0.4869], ["Si", 0.3333, 0.8333, 0.4869], ["Si", 0.1667, 1.0, 0.4869], ["Si", 0.3333, 0.3333, 0.4869], ["Si", 0.5, 0.6667, 0.4869], ["Si", 0.5, 0.1667, 0.4869], ["Si", 0.6667, 0.5, 0.4869], ["Si", 0.8333, 0.8333, 0.4869], ["Si", 0.6667, 1.0, 0.4869], ["Si", 0.8333, 0.3333, 0.4869], ["Si", 0.0, 0.6667, 0.4869], ["Si", 0.0, 0.1667, 0.4869], ["C", 0.1667, 0.6667, 0.4732], ["C", 0.3333, 0.0, 0.4732], ["C", 0.1667, 0.1667, 0.4732], ["C", 0.3333, 0.5, 0.4732], ["C", 0.5, 0.8333, 0.4732], ["C", 0.5, 0.3333, 0.4732], ["C", 0.6667, 0.6667, 0.4732], ["C", 0.8333, 0.0, 0.4732], ["C", 0.6667, 0.1667, 0.4732], ["C", 0.8333, 0.5, 0.4732], ["C", 0.0, 0.8333, 0.4732], ["C", 0.0, 0.3333, 0.4732], ["Si", 0.1667, 0.6667, 0.4321], ["Si", 0.3333, 0.0, 0.4321], ["Si", 0.1667, 0.1667, 0.4321], ["Si", 0.3333, 0.5, 0.4321], ["Si", 0.5, 0.8333, 0.4321], ["Si", 0.5, 0.3333, 0.4321], ["Si", 0.6667, 0.6667, 0.4321], ["Si", 0.8333, 0.0, 0.4321], ["Si", 0.6667, 0.1667, 0.4321], ["Si", 0.8333, 0.5, 0.4321], ["Si", 0.0, 0.8333, 0.4321], ["Si", 0.0, 0.3333, 0.4321], ["C", 1.0, 0.5, 0.4185], ["C", 0.1667, 0.8333, 0.4185], ["C", 0.0, 0.0, 0.4185], ["C", 0.1667, 0.3333, 0.4185], ["C", 0.3333, 0.6667, 0.4185], ["C", 0.3333, 0.1667, 0.4185], ["C", 0.5, 0.5, 0.4185], ["C", 0.6667, 0.8333, 0.4185], ["C", 0.5, 1.0, 0.4185], ["C", 0.6667, 0.3333, 0.4185], ["C", 0.8333, 0.6667, 0.4185], ["C", 0.8333, 0.1667, 0.4185], ["Si", 1.0, 0.5, 0.3773], ["Si", 0.1667, 0.8333, 0.3773], ["Si", 0.0, 0.0, 0.3773], ["Si", 0.1667, 0.3333, 0.3773], ["Si", 0.3333, 0.6667, 0.3773], ["Si", 0.3333, 0.1667, 0.3773], ["Si", 0.5, 0.5, 0.3773], ["Si", 0.6667, 0.8333, 0.3773], ["Si", 0.5, 1.0, 0.3773], ["Si", 0.6667, 0.3333, 0.3773], ["Si", 0.8333, 0.6667, 0.3773], ["Si", 0.8333, 0.1667, 0.3773], ["C", 0.1667, 0.6667, 0.3636], ["C", 0.3333, 0.0, 0.3636], ["C", 0.1667, 0.1667, 0.3636], ["C", 0.3333, 0.5, 0.3636], ["C", 0.5, 0.8333, 0.3636], ["C", 0.5, 0.3333, 0.3636], ["C", 0.6667, 0.6667, 0.3636], ["C", 0.8333, 0.0, 0.3636], ["C", 0.6667, 0.1667, 0.3636], ["C", 0.8333, 0.5, 0.3636], ["C", 0.0, 0.8333, 0.3636], ["C", 0.0, 0.3333, 0.3636], ["H", 0.1667, 0.6667, 0.3403], ["H", 0.3333, 0.0, 0.3403], ["H", 0.1667, 0.1667, 0.3403], ["H", 0.3333, 0.5, 0.3403], ["H", 0.5, 0.8333, 0.3403], ["H", 0.5, 0.3333, 0.3403], ["H", 0.6667, 0.6667, 0.3403], ["H", 0.8333, 0.0, 0.3403], ["H", 0.6667, 0.1667, 0.3403], ["H", 0.8333, 0.5, 0.3403], ["H", 0.0, 0.8333, 0.3403], ["H", 0.0, 0.3333, 0.3403], ["Si", 0.9998, 0.5023, 0.9987], ["Si", 0.1678, 0.8365, 0.9983], ["Si", 0.006, 0.0092, 0.9988], ["Si", 0.1675, 0.339, 0.0004], ["Si", 0.3306, 0.6692, 0.001], ["Si", 0.3366, 0.1726, 0.9982], ["Si", 0.4991, 0.5065, 0.9996], ["Si", 0.6671, 0.8359, 0.9983], ["Si", 0.5046, 0.0026, 0.9994], ["Si", 0.6674, 0.3357, 1.0], ["Si", 0.8348, 0.6691, 0.9985], ["Si", 0.8351, 0.1704, 0.0043], ["C", 0.1637, 0.6693, 0.0138], ["C", 0.3356, 0.0034, 0.0124], ["C", 0.1702, 0.1717, 0.0136], ["C", 0.3334, 0.5037, 0.0145], ["C", 0.5021, 0.8357, 0.0136], ["C", 0.5014, 0.3382, 0.0131], ["C", 0.6693, 0.671, 0.013], ["C", 0.8349, 0.0015, 0.0134], ["C", 0.667, 0.1697, 0.0146], ["C", 0.834, 0.5031, 0.0132], ["C", 0.0011, 0.8377, 0.0124], ["C", 0.0011, 0.3383, 0.0146], ["Si", 0.1657, 0.6672, 0.0545], ["Si", 0.3334, 0.0004, 0.0539], ["Si", 0.1676, 0.1673, 0.0544], ["Si", 0.3335, 0.5005, 0.0549], ["Si", 0.5005, 0.8336, 0.0545], ["Si", 0.4999, 0.3341, 0.0543], ["Si", 0.6672, 0.6674, 0.0542], ["Si", 0.8335, 0.9998, 0.0548], ["Si", 0.6666, 0.1671, 0.0553], ["Si", 0.8336, 0.501, 0.0543], ["Si", 0.0003, 0.834, 0.0539], ["Si", 0.0001, 0.3343, 0.0553], ["C", 0.1667, 0.5, 0.0684], ["C", 0.3333, 0.8333, 0.0684], ["C", 0.1667, 1.0, 0.0684], ["C", 0.3333, 0.3333, 0.0684], ["C", 0.5, 0.6667, 0.0684], ["C", 0.5, 0.1667, 0.0684], ["C", 0.6667, 0.5, 0.0684], ["C", 0.8333, 0.8333, 0.0684], ["C", 0.6667, 1.0, 0.0684], ["C", 0.8333, 0.3333, 0.0684], ["C", 0.0, 0.6667, 0.0684], ["C", 0.0, 0.1667, 0.0684], ["Si", 0.1667, 0.5, 0.1096], ["Si", 0.3333, 0.8333, 0.1096], ["Si", 0.1667, 1.0, 0.1096], ["Si", 0.3333, 0.3333, 0.1096], ["Si", 0.5, 0.6667, 0.1096], ["Si", 0.5, 0.1667, 0.1096], ["Si", 0.6667, 0.5, 0.1096], ["Si", 0.8333, 0.8333, 0.1096], ["Si", 0.6667, 1.0, 0.1096], ["Si", 0.8333, 0.3333, 0.1096], ["Si", 0.0, 0.6667, 0.1096], ["Si", 0.0, 0.1667, 0.1096], ["C", 0.1667, 0.6667, 0.1234], ["C", 0.3333, 0.0, 0.1234], ["C", 0.1667, 0.1667, 0.1234], ["C", 0.3333, 0.5, 0.1234], ["C", 0.5, 0.8333, 0.1234], ["C", 0.5, 0.3333, 0.1234], ["C", 0.6667, 0.6667, 0.1234], ["C", 0.8333, 0.0, 0.1234], ["C", 0.6667, 0.1667, 0.1234], ["C", 0.8333, 0.5, 0.1234], ["C", 0.0, 0.8333, 0.1234], ["C", 0.0, 0.3333, 0.1234], ["Si", 0.1667, 0.6667, 0.1644], ["Si", 0.3333, 0.0, 0.1644], ["Si", 0.1667, 0.1667, 0.1644], ["Si", 0.3333, 0.5, 0.1644], ["Si", 0.5, 0.8333, 0.1644], ["Si", 0.5, 0.3333, 0.1644], ["Si", 0.6667, 0.6667, 0.1644], ["Si", 0.8333, 0.0, 0.1644], ["Si", 0.6667, 0.1667, 0.1644], ["Si", 0.8333, 0.5, 0.1644], ["Si", 0.0, 0.8333, 0.1644], ["Si", 0.0, 0.3333, 0.1644], ["C", 1.0, 0.5, 0.178], ["C", 0.1667, 0.8333, 0.178], ["C", 0.0, 0.0, 0.178], ["C", 0.1667, 0.3333, 0.178], ["C", 0.3333, 0.6667, 0.178], ["C", 0.3333, 0.1667, 0.178], ["C", 0.5, 0.5, 0.178], ["C", 0.6667, 0.8333, 0.178], ["C", 0.5, 1.0, 0.178], ["C", 0.6667, 0.3333, 0.178], ["C", 0.8333, 0.6667, 0.178], ["C", 0.8333, 0.1667, 0.178], ["Si", 1.0, 0.5, 0.2192], ["Si", 0.1667, 0.8333, 0.2192], ["Si", 0.0, 0.0, 0.2192], ["Si", 0.1667, 0.3333, 0.2192], ["Si", 0.3333, 0.6667, 0.2192], ["Si", 0.3333, 0.1667, 0.2192], ["Si", 0.5, 0.5, 0.2192], ["Si", 0.6667, 0.8333, 0.2192], ["Si", 0.5, 1.0, 0.2192], ["Si", 0.6667, 0.3333, 0.2192], ["Si", 0.8333, 0.6667, 0.2192], ["Si", 0.8333, 0.1667, 0.2192], ["C", 0.1667, 0.6667, 0.233], ["C", 0.3333, 0.0, 0.233], ["C", 0.1667, 0.1667, 0.233], ["C", 0.3333, 0.5, 0.233], ["C", 0.5, 0.8333, 0.233], ["C", 0.5, 0.3333, 0.233], ["C", 0.6667, 0.6667, 0.233], ["C", 0.8333, 0.0, 0.233], ["C", 0.6667, 0.1667, 0.233], ["C", 0.8333, 0.5, 0.233], ["C", 0.0, 0.8333, 0.233], ["C", 0.0, 0.3333, 0.233], ["H", 0.1667, 0.6667, 0.2563], ["H", 0.3333, 0.0, 0.2563], ["H", 0.1667, 0.1667, 0.2563], ["H", 0.3333, 0.5, 0.2563], ["H", 0.5, 0.8333, 0.2563], ["H", 0.5, 0.3333, 0.2563], ["H", 0.6667, 0.6667, 0.2563], ["H", 0.8333, 0.0, 0.2563], ["H", 0.6667, 0.1667, 0.2563], ["H", 0.8333, 0.5, 0.2563], ["H", 0.0, 0.8333, 0.2563], ["H", 0.0, 0.3333, 0.2563], ["O", 0.3387, 0.7454, 0.6937], ["Er", 0.5126, 0.7021, 0.8016], ["Er", 0.5346, 0.9505, 0.8648], ["O", 0.6702, 0.3266, 0.9648], ["O", 0.5445, 0.3697, 0.8818], ["O", 0.6669, 0.8358, 0.632], ["Er", 0.3443, 0.5057, 0.7307], ["O", 0.7298, 0.7276, 0.7896], ["O", 0.8381, 0.6698, 0.9623], ["La", 0.8007, 0.2308, 0.937], ["O", 0.4865, 0.4768, 0.816], ["O", 0.8201, 0.6554, 0.6323], ["O", 0.6696, 0.3396, 0.6322], ["O", 0.2084, 0.257, 0.8482], ["Er", 0.3401, 0.9347, 0.7992], ["O", 0.3388, 0.1775, 0.9627], ["O", 0.9678, 0.7866, 0.9006], ["La", 0.9829, 0.7564, 0.6692], ["La", 0.9476, 0.9442, 0.8006], ["O", 0.7487, 0.7556, 0.6864], ["Er", 0.6883, 0.4983, 0.7966], ["O", 0.8864, 0.4867, 0.6862], ["Er", 0.9725, 0.2062, 0.8604], ["O", 0.9428, 0.9628, 0.7469], ["O", 0.5364, 0.7142, 0.7412], ["O", 0.9615, 0.4084, 0.8577], ["O", 0.5596, 0.2548, 0.7866], ["O", 0.3769, 0.4885, 0.6849], ["Er", 0.8037, 0.7414, 0.8648], ["La", 0.1397, 0.5076, 0.667], ["O", 0.9681, 0.7266, 0.7257], ["O", 0.3845, 0.0017, 0.8452], ["O", 0.0048, 0.9986, 0.6352], ["O", 0.2458, 0.086, 0.9083], ["O", 0.2551, 0.8022, 0.7574], ["O", 0.2345, 0.7075, 0.8152], ["O", 0.7748, 0.5309, 0.8422], ["O", 0.6746, 0.8398, 0.9628], ["O", 0.4954, 0.5164, 0.6315], ["O", 0.9055, 0.9743, 0.852], ["Er", 0.5137, 0.2616, 0.737], ["Er", 0.1552, 0.5894, 0.7745], ["O", 0.2855, 0.7879, 0.91], ["Er", 0.419, 0.4536, 0.8642], ["O", 0.1966, 0.0267, 0.7864], ["Er", 0.8551, 0.8472, 0.9349], ["La", 0.2149, 0.2184, 0.667], ["O", 0.9896, 0.196, 0.6868], ["O", 0.3955, 0.0357, 0.7261], ["La", 0.7366, 0.1812, 0.7939], ["La", 0.9639, 0.1926, 0.7362], ["O", 0.9923, 0.4942, 0.9635], ["Er", 0.8292, 0.9848, 0.6631], ["Er", 0.7227, 0.331, 0.8699], ["O", 0.5259, 0.0145, 0.9645], ["La", 0.6267, 0.4864, 0.6648], ["O", 0.4975, 0.5196, 0.9646], ["Er", 0.3657, 0.0018, 0.9329], ["Er", 0.1834, 0.2315, 0.9311], ["O", 0.0082, 0.0225, 0.9634], ["Er", 0.8872, 0.4929, 0.7325], ["La", 0.37, 0.9929, 0.669], ["Er", 0.4779, 0.8842, 0.7301], ["O", 0.3292, 0.6651, 0.6333], ["O", 0.5473, 0.2645, 0.689], ["O", 0.7242, 0.1371, 0.8453], ["O", 0.5367, 0.7349, 0.8504], ["O", 0.5958, 0.101, 0.9031], ["O", 0.6708, 0.6936, 0.9063], ["O", 0.7731, 0.2457, 0.7413], ["Er", 0.0514, 0.6606, 0.9287], ["O", 0.9939, 0.4969, 0.6321], ["O", 0.3118, 0.5198, 0.78], ["La", 0.2743, 0.2885, 0.7953], ["O", 0.5484, 0.9352, 0.7877], ["O", 0.013, 0.8074, 0.8357], ["O", 0.6859, 0.5009, 0.7443], ["O", 0.8236, 0.4324, 0.9117], ["La", 0.6105, 0.4524, 0.9297], ["La", 0.4446, 0.6799, 0.9285], ["O", 0.1555, 0.343, 0.9659], ["O", 0.9225, 0.5094, 0.7882], ["O", 0.5184, 0.0113, 0.6331], ["O", 0.9779, 0.187, 0.7919], ["O", 0.1735, 0.8336, 0.6349], ["O", 0.3193, 0.293, 0.7425], ["O", 0.6363, 0.9718, 0.6902], ["O", 0.8342, 0.1554, 0.6325], ["O", 0.1059, 0.4608, 0.7321], ["Er", 0.1553, 0.9365, 0.7377], ["O", 0.1644, 0.3448, 0.633], ["La", 0.7441, 0.24, 0.6683], ["La", 0.18, 0.0103, 0.8643], ["Er", 0.0115, 0.6017, 0.8338], ["O", 0.322, 0.6719, 0.9664], ["O", 0.3416, 0.4458, 0.9086], ["O", 0.3402, 0.1634, 0.634], ["Er", 0.5004, 0.7218, 0.6655], ["Er", 0.7607, 0.7419, 0.7352], ["O", 0.9688, 0.179, 0.908], ["O", 0.1672, 0.8366, 0.9625], ["O", 0.1552, 0.9875, 0.6902]]}, "structure_after_r2scan": {"lattice_angstrom": [[9.228, 5.328, 0.0], [-9.228, 5.328, 0.0], [0.0, 0.0, 45.937]], "sites_fractional": [["Si", 0.9981, 0.5002, 0.597], ["Si", 0.1663, 0.8312, 0.5979], ["Si", 0.9976, 0.9953, 0.598], ["Si", 0.1636, 0.3319, 0.5972], ["Si", 0.33, 0.6639, 0.5973], ["Si", 0.3343, 0.1653, 0.5979], ["Si", 0.4968, 0.5019, 0.5962], ["Si", 0.6619, 0.8295, 0.5961], ["Si", 0.5022, 0.0008, 0.5973], ["Si", 0.6675, 0.3319, 0.5965], ["Si", 0.8274, 0.6614, 0.5964], ["Si", 0.8319, 0.1612, 0.5969], ["C", 0.1656, 0.6659, 0.5834], ["C", 0.3331, 0.9988, 0.584], ["C", 0.1652, 0.1641, 0.5845], ["C", 0.3295, 0.498, 0.5829], ["C", 0.4968, 0.8316, 0.5834], ["C", 0.4994, 0.3334, 0.5839], ["C", 0.6642, 0.6655, 0.5824], ["C", 0.8321, 0.9957, 0.5833], ["C", 0.6674, 0.1656, 0.583], ["C", 0.832, 0.4983, 0.5827], ["C", 0.9983, 0.8301, 0.5842], ["C", 0.9973, 0.3314, 0.5837], ["Si", 0.1666, 0.6667, 0.5422], ["Si", 0.3332, 0.9996, 0.5424], ["Si", 0.1663, 0.166, 0.5425], ["Si", 0.3324, 0.4996, 0.5419], ["Si", 0.499, 0.8329, 0.5421], ["Si", 0.4997, 0.3332, 0.5422], ["Si", 0.6663, 0.6665, 0.5416], ["Si", 0.8333, 0.9991, 0.5421], ["Si", 0.6669, 0.1665, 0.542], ["Si", 0.8332, 0.4996, 0.5418], ["Si", 0.9997, 0.8328, 0.5424], ["Si", 0.9993, 0.333, 0.5422], ["C", 0.1667, 0.5, 0.5282], ["C", 0.3333, 0.8333, 0.5282], ["C", 0.1667, 1.0, 0.5282], ["C", 0.3333, 0.3333, 0.5282], ["C", 0.5, 0.6667, 0.5282], ["C", 0.5, 0.1667, 0.5282], ["C", 0.6667, 0.5, 0.5282], ["C", 0.8333, 0.8333, 0.5282], ["C", 0.6667, 1.0, 0.5282], ["C", 0.8333, 0.3333, 0.5282], ["C", 0.0, 0.6667, 0.5282], ["C", 0.0, 0.1667, 0.5282], ["Si", 0.1667, 0.5, 0.4869], ["Si", 0.3333, 0.8333, 0.4869], ["Si", 0.1667, 1.0, 0.4869], ["Si", 0.3333, 0.3333, 0.4869], ["Si", 0.5, 0.6667, 0.4869], ["Si", 0.5, 0.1667, 0.4869], ["Si", 0.6667, 0.5, 0.4869], ["Si", 0.8333, 0.8333, 0.4869], ["Si", 0.6667, 1.0, 0.4869], ["Si", 0.8333, 0.3333, 0.4869], ["Si", 0.0, 0.6667, 0.4869], ["Si", 0.0, 0.1667, 0.4869], ["C", 0.1667, 0.6667, 0.4732], ["C", 0.3333, 0.0, 0.4732], ["C", 0.1667, 0.1667, 0.4732], ["C", 0.3333, 0.5, 0.4732], ["C", 0.5, 0.8333, 0.4732], ["C", 0.5, 0.3333, 0.4732], ["C", 0.6667, 0.6667, 0.4732], ["C", 0.8333, 0.0, 0.4732], ["C", 0.6667, 0.1667, 0.4732], ["C", 0.8333, 0.5, 0.4732], ["C", 0.0, 0.8333, 0.4732], ["C", 0.0, 0.3333, 0.4732], ["Si", 0.1667, 0.6667, 0.4321], ["Si", 0.3333, 0.0, 0.4321], ["Si", 0.1667, 0.1667, 0.4321], ["Si", 0.3333, 0.5, 0.4321], ["Si", 0.5, 0.8333, 0.4321], ["Si", 0.5, 0.3333, 0.4321], ["Si", 0.6667, 0.6667, 0.4321], ["Si", 0.8333, 0.0, 0.4321], ["Si", 0.6667, 0.1667, 0.4321], ["Si", 0.8333, 0.5, 0.4321], ["Si", 0.0, 0.8333, 0.4321], ["Si", 0.0, 0.3333, 0.4321], ["C", 1.0, 0.5, 0.4185], ["C", 0.1667, 0.8333, 0.4185], ["C", 0.0, 0.0, 0.4185], ["C", 0.1667, 0.3333, 0.4185], ["C", 0.3333, 0.6667, 0.4185], ["C", 0.3333, 0.1667, 0.4185], ["C", 0.5, 0.5, 0.4185], ["C", 0.6667, 0.8333, 0.4185], ["C", 0.5, 1.0, 0.4185], ["C", 0.6667, 0.3333, 0.4185], ["C", 0.8333, 0.6667, 0.4185], ["C", 0.8333, 0.1667, 0.4185], ["Si", 1.0, 0.5, 0.3773], ["Si", 0.1667, 0.8333, 0.3773], ["Si", 0.0, 0.0, 0.3773], ["Si", 0.1667, 0.3333, 0.3773], ["Si", 0.3333, 0.6667, 0.3773], ["Si", 0.3333, 0.1667, 0.3773], ["Si", 0.5, 0.5, 0.3773], ["Si", 0.6667, 0.8333, 0.3773], ["Si", 0.5, 1.0, 0.3773], ["Si", 0.6667, 0.3333, 0.3773], ["Si", 0.8333, 0.6667, 0.3773], ["Si", 0.8333, 0.1667, 0.3773], ["C", 0.1667, 0.6667, 0.3636], ["C", 0.3333, 0.0, 0.3636], ["C", 0.1667, 0.1667, 0.3636], ["C", 0.3333, 0.5, 0.3636], ["C", 0.5, 0.8333, 0.3636], ["C", 0.5, 0.3333, 0.3636], ["C", 0.6667, 0.6667, 0.3636], ["C", 0.8333, 0.0, 0.3636], ["C", 0.6667, 0.1667, 0.3636], ["C", 0.8333, 0.5, 0.3636], ["C", 0.0, 0.8333, 0.3636], ["C", 0.0, 0.3333, 0.3636], ["H", 0.1667, 0.6667, 0.3403], ["H", 0.3333, 0.0, 0.3403], ["H", 0.1667, 0.1667, 0.3403], ["H", 0.3333, 0.5, 0.3403], ["H", 0.5, 0.8333, 0.3403], ["H", 0.5, 0.3333, 0.3403], ["H", 0.6667, 0.6667, 0.3403], ["H", 0.8333, 0.0, 0.3403], ["H", 0.6667, 0.1667, 0.3403], ["H", 0.8333, 0.5, 0.3403], ["H", 0.0, 0.8333, 0.3403], ["H", 0.0, 0.3333, 0.3403], ["Si", 0.9995, 0.5019, 0.9982], ["Si", 0.17, 0.8363, 0.9985], ["Si", 0.0067, 0.0055, 0.9984], ["Si", 0.1685, 0.3354, 0.9993], ["Si", 0.3307, 0.668, 0.9999], ["Si", 0.3375, 0.1707, 0.9976], ["Si", 0.5004, 0.5043, 0.9993], ["Si", 0.6661, 0.8322, 0.9977], ["Si", 0.5057, 0.0008, 0.9991], ["Si", 0.6691, 0.3363, 0.9998], ["Si", 0.8361, 0.6678, 0.9983], ["Si", 0.8361, 0.1681, 0.0094], ["C", 0.1646, 0.6679, 0.0132], ["C", 0.3376, 0.0029, 0.0121], ["C", 0.1705, 0.1692, 0.0129], ["C", 0.3334, 0.502, 0.0135], ["C", 0.5021, 0.8338, 0.013], ["C", 0.502, 0.3363, 0.0127], ["C", 0.67, 0.6693, 0.0127], ["C", 0.8352, 0.9994, 0.0127], ["C", 0.6686, 0.1688, 0.0144], ["C", 0.8348, 0.5021, 0.0131], ["C", 0.0024, 0.8363, 0.0122], ["C", 0.0022, 0.337, 0.0137], ["Si", 0.1657, 0.6671, 0.0543], ["Si", 0.3335, 1.0, 0.0538], ["Si", 0.1682, 0.1669, 0.0541], ["Si", 0.3337, 0.5001, 0.0544], ["Si", 0.4999, 0.8325, 0.0542], ["Si", 0.5001, 0.3342, 0.0541], ["Si", 0.6668, 0.6668, 0.054], ["Si", 0.8333, 0.9985, 0.0553], ["Si", 0.6661, 0.167, 0.0559], ["Si", 0.8337, 0.5012, 0.0542], ["Si", 0.0009, 0.8338, 0.0539], ["Si", 0.0011, 0.3351, 0.0556], ["C", 0.1667, 0.5, 0.0684], ["C", 0.3333, 0.8333, 0.0684], ["C", 0.1667, 1.0, 0.0684], ["C", 0.3333, 0.3333, 0.0684], ["C", 0.5, 0.6667, 0.0684], ["C", 0.5, 0.1667, 0.0684], ["C", 0.6667, 0.5, 0.0684], ["C", 0.8333, 0.8333, 0.0684], ["C", 0.6667, 1.0, 0.0684], ["C", 0.8333, 0.3333, 0.0684], ["C", 0.0, 0.6667, 0.0684], ["C", 0.0, 0.1667, 0.0684], ["Si", 0.1667, 0.5, 0.1096], ["Si", 0.3333, 0.8333, 0.1096], ["Si", 0.1667, 1.0, 0.1096], ["Si", 0.3333, 0.3333, 0.1096], ["Si", 0.5, 0.6667, 0.1096], ["Si", 0.5, 0.1667, 0.1096], ["Si", 0.6667, 0.5, 0.1096], ["Si", 0.8333, 0.8333, 0.1096], ["Si", 0.6667, 1.0, 0.1096], ["Si", 0.8333, 0.3333, 0.1096], ["Si", 0.0, 0.6667, 0.1096], ["Si", 0.0, 0.1667, 0.1096], ["C", 0.1667, 0.6667, 0.1234], ["C", 0.3333, 0.0, 0.1234], ["C", 0.1667, 0.1667, 0.1234], ["C", 0.3333, 0.5, 0.1234], ["C", 0.5, 0.8333, 0.1234], ["C", 0.5, 0.3333, 0.1234], ["C", 0.6667, 0.6667, 0.1234], ["C", 0.8333, 0.0, 0.1234], ["C", 0.6667, 0.1667, 0.1234], ["C", 0.8333, 0.5, 0.1234], ["C", 0.0, 0.8333, 0.1234], ["C", 0.0, 0.3333, 0.1234], ["Si", 0.1667, 0.6667, 0.1644], ["Si", 0.3333, 0.0, 0.1644], ["Si", 0.1667, 0.1667, 0.1644], ["Si", 0.3333, 0.5, 0.1644], ["Si", 0.5, 0.8333, 0.1644], ["Si", 0.5, 0.3333, 0.1644], ["Si", 0.6667, 0.6667, 0.1644], ["Si", 0.8333, 0.0, 0.1644], ["Si", 0.6667, 0.1667, 0.1644], ["Si", 0.8333, 0.5, 0.1644], ["Si", 0.0, 0.8333, 0.1644], ["Si", 0.0, 0.3333, 0.1644], ["C", 1.0, 0.5, 0.178], ["C", 0.1667, 0.8333, 0.178], ["C", 0.0, 0.0, 0.178], ["C", 0.1667, 0.3333, 0.178], ["C", 0.3333, 0.6667, 0.178], ["C", 0.3333, 0.1667, 0.178], ["C", 0.5, 0.5, 0.178], ["C", 0.6667, 0.8333, 0.178], ["C", 0.5, 1.0, 0.178], ["C", 0.6667, 0.3333, 0.178], ["C", 0.8333, 0.6667, 0.178], ["C", 0.8333, 0.1667, 0.178], ["Si", 1.0, 0.5, 0.2192], ["Si", 0.1667, 0.8333, 0.2192], ["Si", 0.0, 0.0, 0.2192], ["Si", 0.1667, 0.3333, 0.2192], ["Si", 0.3333, 0.6667, 0.2192], ["Si", 0.3333, 0.1667, 0.2192], ["Si", 0.5, 0.5, 0.2192], ["Si", 0.6667, 0.8333, 0.2192], ["Si", 0.5, 1.0, 0.2192], ["Si", 0.6667, 0.3333, 0.2192], ["Si", 0.8333, 0.6667, 0.2192], ["Si", 0.8333, 0.1667, 0.2192], ["C", 0.1667, 0.6667, 0.233], ["C", 0.3333, 0.0, 0.233], ["C", 0.1667, 0.1667, 0.233], ["C", 0.3333, 0.5, 0.233], ["C", 0.5, 0.8333, 0.233], ["C", 0.5, 0.3333, 0.233], ["C", 0.6667, 0.6667, 0.233], ["C", 0.8333, 0.0, 0.233], ["C", 0.6667, 0.1667, 0.233], ["C", 0.8333, 0.5, 0.233], ["C", 0.0, 0.8333, 0.233], ["C", 0.0, 0.3333, 0.233], ["H", 0.1667, 0.6667, 0.2563], ["H", 0.3333, 0.0, 0.2563], ["H", 0.1667, 0.1667, 0.2563], ["H", 0.3333, 0.5, 0.2563], ["H", 0.5, 0.8333, 0.2563], ["H", 0.5, 0.3333, 0.2563], ["H", 0.6667, 0.6667, 0.2563], ["H", 0.8333, 0.0, 0.2563], ["H", 0.6667, 0.1667, 0.2563], ["H", 0.8333, 0.5, 0.2563], ["H", 0.0, 0.8333, 0.2563], ["H", 0.0, 0.3333, 0.2563], ["O", 0.3139, 0.7163, 0.6916], ["Er", 0.481, 0.6548, 0.8051], ["Er", 0.4828, 0.8995, 0.8686], ["O", 0.6723, 0.323, 0.9646], ["O", 0.5348, 0.3538, 0.8798], ["O", 0.6514, 0.8234, 0.632], ["Er", 0.3308, 0.4533, 0.7314], ["O", 0.7039, 0.6925, 0.7891], ["O", 0.844, 0.6692, 0.9621], ["La", 0.7887, 0.2156, 0.9366], ["O", 0.4808, 0.4503, 0.8185], ["O", 0.8121, 0.648, 0.632], ["O", 0.6711, 0.3316, 0.6323], ["O", 0.1847, 0.2148, 0.8473], ["Er", 0.2954, 0.8633, 0.799], ["O", 0.3394, 0.1733, 0.9618], ["O", 0.9672, 0.762, 0.9019], ["La", 0.9726, 0.7138, 0.6678], ["La", 0.9233, 0.9056, 0.7998], ["O", 0.7322, 0.7233, 0.6857], ["Er", 0.6769, 0.4725, 0.7964], ["O", 0.8802, 0.4507, 0.6878], ["Er", 0.9406, 0.1506, 0.8608], ["O", 0.9227, 0.9241, 0.7462], ["O", 0.5143, 0.6696, 0.7357], ["O", 0.921, 0.3418, 0.8528], ["O", 0.5309, 0.2362, 0.7877], ["O", 0.3529, 0.4524, 0.6847], ["Er", 0.8058, 0.6966, 0.8668], ["La", 0.1293, 0.4806, 0.6678], ["O", 0.9474, 0.6924, 0.725], ["O", 0.3579, 0.9574, 0.8427], ["O", 0.9938, 0.99, 0.6346], ["O", 0.2354, 0.0653, 0.9086], ["O", 0.221, 0.738, 0.7561], ["O", 0.2097, 0.6461, 0.8145], ["O", 0.7612, 0.4893, 0.8408], ["O", 0.6764, 0.8351, 0.962], ["O", 0.4953, 0.5167, 0.6318], ["O", 0.8867, 0.9226, 0.8526], ["Er", 0.5142, 0.2195, 0.7366], ["Er", 0.1355, 0.5295, 0.7743], ["O", 0.2954, 0.7928, 0.9075], ["Er", 0.388, 0.416, 0.864], ["O", 0.1711, 0.9735, 0.7855], ["Er", 0.8489, 0.8333, 0.9348], ["La", 0.1878, 0.1806, 0.6664], ["O", 0.9586, 0.1539, 0.6872], ["O", 0.3757, 0.9927, 0.7285], ["La", 0.6888, 0.1225, 0.7979], ["La", 0.9179, 0.1456, 0.7364], ["O", 0.9923, 0.4926, 0.9628], ["Er", 0.8117, 0.9483, 0.6631], ["Er", 0.6921, 0.2834, 0.8693], ["O", 0.5316, 0.0177, 0.9643], ["La", 0.6018, 0.4516, 0.6644], ["O", 0.4994, 0.5138, 0.9639], ["Er", 0.3691, 0.9999, 0.9331], ["Er", 0.1697, 0.2043, 0.9316], ["O", 0.0047, 0.0116, 0.9627], ["Er", 0.8707, 0.466, 0.7339], ["La", 0.3576, 0.9622, 0.6692], ["Er", 0.4423, 0.8302, 0.7299], ["O", 0.3268, 0.6584, 0.6333], ["O", 0.5276, 0.2278, 0.6889], ["O", 0.6832, 0.0737, 0.848], ["O", 0.4746, 0.6829, 0.8526], ["O", 0.5713, 0.0873, 0.9029], ["O", 0.6709, 0.6735, 0.9069], ["O", 0.7356, 0.2165, 0.7412], ["Er", 0.0687, 0.6695, 0.9313], ["O", 0.0007, 0.5086, 0.6327], ["O", 0.303, 0.474, 0.7799], ["La", 0.3004, 0.244, 0.7947], ["O", 0.5066, 0.8819, 0.7863], ["O", 0.0034, 0.7569, 0.8376], ["O", 0.673, 0.4702, 0.7437], ["O", 0.8016, 0.3916, 0.9085], ["La", 0.5967, 0.4281, 0.9283], ["La", 0.4404, 0.6511, 0.9289], ["O", 0.1525, 0.3319, 0.9647], ["O", 0.9088, 0.4773, 0.7865], ["O", 0.5143, 0.0111, 0.633], ["O", 0.9015, 0.1149, 0.7909], ["O", 0.1676, 0.8306, 0.634], ["O", 0.3241, 0.2548, 0.7432], ["O", 0.6143, 0.9328, 0.69], ["O", 0.8288, 0.143, 0.6326], ["O", 0.0931, 0.4057, 0.733], ["Er", 0.1343, 0.8972, 0.7369], ["O", 0.1591, 0.3317, 0.6331], ["La", 0.728, 0.207, 0.6684], ["La", 0.1599, 0.9699, 0.8652], ["Er", 0.9868, 0.5459, 0.8322], ["O", 0.3212, 0.6725, 0.965], ["O", 0.3329, 0.4158, 0.9094], ["O", 0.3382, 0.1645, 0.634], ["Er", 0.4869, 0.6938, 0.6654], ["Er", 0.7408, 0.7055, 0.7339], ["O", 0.9523, 0.1437, 0.9079], ["O", 0.1754, 0.839, 0.9624], ["O", 0.1396, 0.9512, 0.6903]]}, "definitions": "The barrier for holes is the channel's valence edge less the insulator's, and that for electrons is the insulator's conduction edge less the channel's. By our own rule, the glass's valence edge passes over one filled level for every 20 anions, which in oxides usually puts it 0.2 to 0.7 eV under the highest, and with nitrogen can put it further. Its conduction edge passes over up to as many empty levels that are spread over fewer than ten atoms.", "run_times": ["r²SCAN and HSE06 on the channel's crystal in our DFT code (8 atoms): 8 s on 16 vCPUs (Intel Xeon).", "melt, quench and vibrations of the glass with PET-MAD, 6 runs (95 atoms): 1,516 to 1,742 s each on 4 vCPUs (AMD EPYC).", "r²SCAN relaxation of the glass in our DFT code, 6 runs (95 atoms): 236 to 958 s each on 16 vCPUs (Intel Xeon).", "levels of the glass in our DFT code, once with HSE06 and twice with dielectric-dependent PBE0, 6 runs (95 atoms): 348 to 632 s each on 16 vCPUs (Intel Xeon).", "melt and quench of the insulator on the channel with PET-MAD, 10 runs (270 atoms): 1,039 to 1,604 s each on 16 vCPUs (AMD EPYC).", "r²SCAN relaxation of the stack in our DFT code, 10 runs (366 atoms): 341 to 584 s each on 16 vCPUs (Intel Xeon)."]}